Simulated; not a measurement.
{"formula": "YAcUO6", "space_group": "P-31c", "property": "refractive index and optical absorption", "method": {"name": "r²SCAN by independent particles, moved to HSE06's gap, without excitons, local fields, phonons or spin–orbit coupling", "program": "dft", "known_error": "In our tests on 54 crystals with direct gaps over 1.2 eV, it missed the refractive index measured below the gap by 3% on average, while Abbe numbers were about a quarter too high, and absorption near the edge was often only half the measured."}, "notes": ["The onsets share the error of HSE06's gap. In our three tests on gaps that end in an empty f level, HSE06 without spin–orbit coupling lay 0 to 1.1 eV above the measured optical gap.", "The remaining notes are on the crystal's structure and ground state.", "Where empty 5f levels set the gap, that in r²SCAN can be far narrower than a hybrid functional's, and we haven't tested it against measurement.", "With spin–orbit coupling a gap in r²SCAN is usually too narrow, so it needn't be nearer the real one than the gap without."], "caution": "Some of these results are doubtful; see the notes after them.", "structure": {"cell": {"a": 5.845, "c": 10.191}, "sites": [["Y", "2c", "1/3", "2/3", 0.25], ["Ac", "2b", 0, 0, 0], ["U", "2d", "2/3", "1/3", 0.25], ["O", "12i", 0.0221, 0.3725, 0.6416]], "relaxed_in": "r²SCAN", "starting_structure": "a calculated one from the Alexandria database"}, "values": {"refractive_index_at_long_wavelengths": 1.95, "electronic_permittivity": 3.8, "refractive_index_at_589_nm": 1.99, "refractive_index_at_589_nm_by_polarisation": {"across c": 2.03, "along c": 1.91}, "birefringence_at_long_wavelengths": 0.106, "birefringence_at_589_nm": 0.114, "abbe_number": 32, "onset_of_direct_absorption_at_1_per_μm_eV": 4.27, "onset_above_band_gap_eV": 0.25, "onset_of_direct_absorption_at_10_per_μm_eV": 4.96, "direct_absorption_at_589_nm_per_μm": 0, "efficiency_of_an_ideal_solar_cell_0.5_μm_thick_by_direct_absorption_percent": 0.0}, "ground_state": {"method": "r²SCAN", "program": "dft", "energy_above_hull_meV_per_atom": 61, "magnetic_order": "none"}, "notes_on_the_results": {"notes": ["Every transition is moved up by 1.60 eV, which makes the least direct gap 4.04 eV, as in HSE06. That is also its band gap, to within 0.02 eV.", "The transition across r²SCAN's least direct gap, at Γ, is forbidden or nearly so: its Kane energy 2|p|²/m is under 0.01 eV. No transition at that point up to 3.0 eV higher has a mean Kane energy of 1 eV.", "Some polarisation reaches 1 per μm at 4.15 eV, and at 4.29 eV all of them do, a spread of 0.14 eV. By axis, it is first reached at 4.29 eV across c and 4.15 eV along c.", "Up to 11 eV, the mean ε₂, smoothed by 0.1 eV, has peaks of 3.1 at 5.5 eV, 2.9 at 6.8 eV, 4.1 at 7.8 eV and 4.5 at 9.1 eV.", "With an empty 5f shell, the real absorption can begin far under HSE06's gap. UO₃'s begins about 1 eV under it (Wei et al., Chem. Sci. 16, 6744, 2025), and uranyl salts absorb from 2.5 eV (Skrodzki et al., Sci. Rep. 8, 11629, 2018), though our HSE06 gives UO₂F₂ a gap of 5.0 eV. If p, d or f levels of uranium form a band edge, spin–orbit coupling mixes them, which can brighten a weak or forbidden transition, though not one that parity forbids, and can shrink the spread between polarisations. r²SCAN misplaces the f levels of uranium, so the transitions from or to them are unreliable.", "Spin–orbit coupling, which is left out, narrows the least direct gap by 0.26 eV, and may move the onsets by as much."]}, "run_times": {"this_property": ["HSE06 single point with band energies (18 atoms, 48 k-points, bands at 5 k-points): 4.0 min on 32 vCPUs (Intel Xeon).", "r²SCAN single point with independent-particle optics, 2 runs (18 atoms, 75 k-points): 35 s (1 k-point for the optics, 86 empty bands) and 13 min (120 empty bands, k·p interpolation between the k-points) on 4 vCPUs (Intel Xeon).", "Together these used 3.0 vCPU-hours."]}}